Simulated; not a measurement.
{"formula": "La3Cu8Zn", "space_group": "P3m1", "property": "optical response and colour of a metal", "method": {"name": "r²SCAN", "program": "dft", "known_error": "In our tests on 21 metals, its reflectance near 633 nm missed the measured one by 4 percentage points in the median, but by 19 to 28 in copper, TiN and AuAl₂, and in an earlier test by 38 in VN."}, "notes": ["The spectrum is that of independent particles, without local fields or spin–orbit coupling. The free electrons' damping isn't calculated, but taken as 0.1 eV. The transitions between bands are smeared by 0.1 eV, and their lifetimes, which would smooth peaks and dips, are left out.", "A reflectance is a flat surface's at normal incidence, and the colour is that of its mirror reflection in daylight. They and ε are means over polarisations. The film is free-standing and has that mean ε, and the sunlight is AM1.5G. The sphere is far smaller than the wavelength, and a value for a range is a mean over photon energy.", "r²SCAN puts the filled d bands of Cu too high, so any transitions from them begin too low, in a true metal by some tenths of an eV. r²SCAN misplaces the f levels of La, so the transitions from or to them are unreliable.", "The lowest plasmon is taken as the first energy at which ε₁ rises through zero with an ε₂ under 2, or under 5 if that zero is sharp. The strongest peak of energy loss can lie far higher. Over 8 eV ε₁ often grazes zero, so the plasmon can be many eV wide, and another zero could have counted. Its energy hasn't been tested against measurement."], "structure": {"cell": {"a": 5.262, "c": 8.573}, "sites": [["La", "1a", 0, 0, 0], ["La", "1a", 0, 0, 0.3959], ["La", "1b", "1/3", "2/3", 0.5463], ["Cu", "1c", "2/3", "1/3", 0.4454], ["Cu", "1c", "2/3", "1/3", 0.9518], ["Cu", "3d", 0.5005, 0.4995, 0.1979], ["Cu", "3d", 0.8265, 0.1735, 0.7133], ["Zn", "1b", "1/3", "2/3", 0.9222]], "relaxed_in": "r²SCAN", "starting_structure": "a calculated one from the Alexandria database"}, "values": {"unscreened_plasma_energy_of_free_electrons_eV": 2.86, "least_unscreened_plasma_energy_over_polarisations_eV": 2.08, "polarisation_of_plasmon_and_onset": "across c", "lowest_plasmon_eV": 12.11, "interband_onset_eV": null, "reflectance_percent": {"450 nm": 55, "550 nm": 61, "633 nm": 64, "650 nm": 64}, "permittivity_at_633_nm": {"ε1": -8.8, "ε2": 21}, "interband_ε2": {"0.5 eV": 93, "0.75 eV": 71, "1 eV": 47, "1.25 eV": 37, "1.5 eV": 31, "2 eV": 20, "3 eV": 11, "5 eV": 7.5}, "plasmonic_quality_−ε1/ε2_at_633_nm": 0.41, "colour_CIELAB": {"L*": 82, "a*": 0, "b*": 5, "C*": 5}, "sunlight_absorbed_by_an_opaque_piece_percent": 36, "daylight_through_a_10_nm_film_percent": 24, "width_of_hyperbolic_range_eV": 0.0, "absorption_of_a_small_sphere_in_water_um2_per_um3": {"400 to 700 nm": 18, "700 to 1350 nm": 4.1}, "mean_interband_ε2_from_800_to_2500_nm": 52}, "ground_state": {"method": "r²SCAN", "program": "dft", "energy_above_hull_meV_per_atom": 97, "magnetic_order": "none"}, "notes_on_the_results": {"notes": ["The free electrons' plasma energy is 2.86 eV (3.2 across c and 2.1 along c). The plasmon is given for light polarised across c, where the crystal conducts best. With the transitions between bands, the lowest plasmon lies at 12.11 eV, where that polarisation's ε₁ rises through zero and ε₂, with the free electrons' part, is 0.93.", "For light polarised across c, the ε₂ of the transitions between bands is already over 1 at 0.3 eV, the lowest energy that is looked at, so no onset is given. A clear window, in which it stays under 1 just above the plasmon, is looked for only where the plasmon lies under 5 eV.", "The absorption of a small sphere of it in water has no strong, clear peak between 0.5 and 5 eV, but rises to 71 μm² per μm³ by 5 eV. The sphere's plasmon needs ε₁ near −3.5 and a small ε₂.", "From 0.3 eV, the lowest energy that is looked at, to 0.81 eV, ε₁ is negative for one polarisation and positive for another, and that is the widest of several such stretches. But to count as hyperbolic it has to be larger in size than ε₂ in both, and no such range is 0.05 eV wide. Within that stretch it comes nearest at 0.42 eV, where ε is −43 + 134i across c and 22 + 98i along c."]}, "run_times": {"this_property": ["r²SCAN single point with independent-particle optics (12 atoms, 320 k-points, 198 bands, k·p interpolation between the k-points): 4.6 min on 4 vCPUs (Intel Xeon)."]}}